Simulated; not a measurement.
{"formula": "Hf4NiZn", "space_group": "P4/mcc", "property": "electric field gradients and quadrupole couplings", "method": {"name": "r²SCAN", "program": "our DFT code", "known_error": "In our tests on 74 crystals, 83 quadrupole couplings of various elements lay typically 10% from the measured ones, and within 25% four times in five, though small ones can be far off."}, "notes": ["The gradients are for atoms at rest. Vzz is the tensor's principal value of largest size. A coupling is the size of eQVzz/h, for the isotope's tabulated quadrupole moment Q (Stone, IAEA, INDC(NDS)-0833, 2021).", "Spin–orbit coupling is left out, which can move the gradients at and beside Hf. In our tests it moved some heavy elements' by next to nothing, and Bi's in Bi₂Se₃ by over half.", "The gradient at Ni is less sure than the known error says. In our repeats of gradients over 0.3 × 10²¹ V/m² that passed our other checks, our DFT code's and VASP's sizes differed by over a quarter at 17 of 48 sites of Ni and 12 of 44 of Ir, against 4% of all others."], "caution": "Some of these results are doubtful; see the notes after them.", "values": {"sites": {"Hf": {"Vzz_1e21_V_per_m2": -12.3, "asymmetry": 0.65, "isotope": "177Hf", "quadrupole_coupling_size_MHz": 1001, "highest_NQR_line_MHz": 205}, "Ni": {"Vzz_1e21_V_per_m2": 0.9, "asymmetry": 0.0, "isotope": "61Ni", "quadrupole_coupling_size_MHz": 3.53, "highest_NQR_line_MHz": 1.76}, "Zn": {"Vzz_1e21_V_per_m2": 4.92, "asymmetry": 0.0, "Vzz_axis": "along c (towards a neighbouring Zn)", "isotope": "67Zn", "quadrupole_coupling_size_MHz": 14.5, "highest_NQR_line_MHz": 4.35}}}, "structure": {"cell": {"a": 6.589, "c": 5.128}, "sites": [["Hf", "8m", 0.1501, 0.3318, 0], ["Ni", "2a", 0, 0, 0.25], ["Zn", "2c", 0.5, 0.5, 0.25]], "relaxed_in": "r²SCAN", "starting_structure": "a calculated one from the Alexandria database"}, "ground_state": {"method": "r²SCAN", "program": "our DFT code", "energy_above_hull_meV_per_atom": 45, "magnetic_order": "none"}, "notes_on_the_results": {"notes": ["At Hf and Ni, a coarser mesh of k-points may change the gradient by up to a quarter, or by 0.04 × 10²¹ V/m² where it is small."]}, "run_times": {"this_property": ["Our DFT code, r²SCAN single point with electric field gradients (12 atoms, 800 k-points): 33 s on 16 vCPUs (Intel Xeon).", "Our DFT code, r²SCAN single point with electric field gradients (12 atoms, 384 k-points): 75 s on 4 vCPUs (Intel Xeon).", "Together these used 14 vCPU-minutes."]}}